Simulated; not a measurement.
{"property": "hyperfine couplings of a paramagnetic defect, as ESR and ENDOR would see them", "host": "diamond", "formula": "C", "defect": "a vacancy of C next to a vacancy of C", "symbol": "v_C–v_C", "charge": -1, "spin_S": "1/2", "method": "Every coupling is calculated by DFT, and not measured, in the plane-wave PAW program VASP 6.6.1 (a patched build), with the tensors as in Szász, Hornos, Marsman and Gali (Phys. Rev. B 88, 075202). Each is under its method's name: the screened hybrid HSE06; DD-PBE0, an unscreened hybrid with a share of 1/ε∞ = 0.173 of exact exchange (with ε∞ from r²SCAN in our DFT code); the meta-GGA r²SCAN; or the GGA PBEsol. With less exact exchange a trapped carrier tends to spread further. The cell has 216 sites, on r²SCAN's lattice from our DFT code, with the Γ point alone, a cutoff of 400 eV and the PAW files C. The starting structure and the spin came from an earlier search over sites, shapes and spins, in r²SCAN and HSE06 in our DFT code. HSE06 relaxed it at that spin, aiming at forces under 0.05 eV/Å. Each method was then made self-consistent at that one structure and spin, from HSE06's orbitals. The contact term includes VASP's perturbative term for the core's polarisation at C, which VASP finds with a GGA's potential in every method. The calculation is scalar-relativistic, with no spin–orbit coupling, and so has no g shift and no orbital term. It has no vibrations either. Nuclear spins, moments and abundances are from EasySpin's table, after Stone (IAEA INDC(NDS)-0658 and 0650).", "lab_check": "For nuclei other than transition-metal guests' own, the method passed its check against 73 measured couplings of 45 centres: HSE06's median error in a coupling's size was 7%, with 65 within 30%. DD-PBE0's was 7%, r²SCAN's 10% and PBEsol's 19%. HSE06's median error in 16 measured quadrupole couplings' sizes was 8%, and 58 of 71 centres had the point group of their source's model. Signs weren't checked, and many of the measured values were read from abstracts or from others' tables. Another 8 measured centres have no finished calculation.", "known_error": "In tests in HSE06 on a few centres, the largest coupling of the atom with the most spin changed by up to 7% in a cell twice as large (5 centres, in SiC, AlN, Si₃N₄ and HfO₂), by up to 3% with a higher cutoff and finer grids (9 centres), and by under 1% when relaxed further (10). In the first two of those tests, weaker couplings changed by up to 11% and 6%. All of those were at the Γ point. For five more centres in smaller cells of InGaZnO₄, In₂O₃ and ZnO, three of them at a mean-value point, the higher cutoff and finer grids changed none by over 4%. In narrower gaps the spin reaches further, and the errors are larger: for Se⁺ in Si, in PBEsol, 512 sites on a mesh changed the nearest Si's coupling by about 20%, and a weaker one by over a factor of two. Each PAW file was tested on a few small radicals or free ions, against all-electron X2C in PySCF in the same functional, with the coupling's operator by our own code. Each isotope below has VASP's error in a for the worst test with s-like spin, and for the worst with pure p or d spin, whose a comes from polarisation alone, where there was such a test. Those errors are percentages of the all-electron HSE06 value, and a positive one lies on the side away from zero. With p or d spin, much of r²SCAN's and PBEsol's difference from HSE06 in a is this error in the core's treatment, so b and the atoms' spins compare the functionals more fairly. The field gradients weren't tested in that way. Quadrupole couplings of B, Zn, Ga, Ge and In may be somewhat off. Searching 61 defects again, with three times the random moves, found a lower state at 7 of their 183 stable charges (4%).", "definitions": "Couplings are for H = S·A·I, with the state's whole spin S, and include the sign of the isotope's magnetic moment. The isotropic part a is the contact term. The axial part b is half of the dipolar principal value of largest size, so an axial tensor has a + 2b along its axis and a − b across it. At g = 2, 28.0 MHz splits a line by 1 mT. Vzz is the electric field gradient's principal value of largest size, and η is |Vxx − Vyy|/|Vzz|. In the methods other than HSE06, b and Vzz are from the principal values whose axes lie nearest to HSE06's. An atom's spin is the net spin, in electrons, of all the space that is nearer to it than to any other atom, so a vacancy's is shared among its neighbours. The parts by angular momentum are those within its PAW sphere, which misses much of a diffuse orbital and can take in some of a neighbour's. Places are in Å from the defect's middle. They and the axes are in the Cartesian frame of the primitive cell below. A small v is a vacancy.", "notes": ["Another state, with Sz = 3/2, was relaxed too, and in HSE06 lies 0.08 eV above this one. That one has opposed spins, and so is a mixture of spin states, whose own energies usually lie further apart.", "In HSE06 the opposed spins add to -1.27, with up to -0.54 on one atom. If that is a further unpaired electron, and not just polarisation, one determinant isn't a pure spin state, and these couplings lack the projection on to one, which can change them by a third or more."], "structure_in_HSE06": {"in_words": "A 4-fold site of C is empty. A 4-fold site of C is empty. The two empty sites are 1.54 Å apart.", "atoms_as_element_x_y_z_spin": ["C -1.38 -0.47 1.38 0.42", "C 1.38 0.48 -1.38 0.44", "C -0.49 -1.38 -1.39 0.51", "C 1.39 -1.38 0.49 0.51", "C 0.51 1.38 1.42 -0.54", "C -1.42 1.38 -0.51 -0.54"]}, "spin_on_all_atoms_by_element": {"HSE06": {"C": 1.0}, "DD-PBE0": {"C": 1.0}, "r²SCAN": {"C": 1.0}, "PBEsol": {"C": 1.0}}, "isotopes": {"¹³C": {"I": "1/2", "γ/2π_MHz/T": 10.708, "natural_abundance_percent": 1.07, "tests_on_radicals": {"with s-like spin": {"all_electron_a_in_HSE06_MHz": 288, "VASP's_error_percent": {"HSE06": 1, "r²SCAN": 9, "PBEsol": 5}}, "with pure p spin": {"all_electron_a_in_HSE06_MHz": 83.2, "VASP's_error_percent": {"HSE06": 5, "r²SCAN": 40, "PBEsol": 19}}, "VASP's_error_in_b_in_HSE06_percent": 3}}}, "about_the_shells": "No symmetry was imposed on the runs. The approximate point group has those of the crystal's operations that keep the nearby atoms within 0.07 Å (0.2 Å in a flexible network, if its bonds match), and the main spins and their couplings within 15%, in HSE06 or on a mesh if one was run. Spins and tensors are averaged over it, since the supercell and its k-point often have less symmetry than the defect. Where they split like nuclei by more than that, the group found is too low. A shell is the nuclei of one element that lie about as far from the defect's middle and whose principal values match within about 5% of the largest, by symmetry or by chance. Its values are their mean, and its place, neighbours and axis are those of one of them. Only the defect's own atoms, those with the most spin and the most strongly coupled are given, and none that lies nearly as close to the defect's image in the next cell. The values are for one frozen structure, whose spin can be gathered on fewer atoms than ESR finds. A real centre that hops or tunnels between like distortions shows their average, and one on another of the host's sites may differ.", "approximate_point_group": "Cs", "shells": [{"nucleus": "¹³C", "count": 2, "role": "the one with the most spin in HSE06", "place_Å": "-0.49 -1.38 -1.39", "neighbours": "3 C at 1.50 Å", "spin_on_each_atom": {"HSE06": 0.512, "DD-PBE0": 0.494, "r²SCAN": 0.506, "PBEsol": 0.355}, "spin_in_its_sphere_in_HSE06": {"s": 0.047, "p": 0.297}, "isotropic_a_MHz": {"HSE06": 278, "DD-PBE0": 260, "r²SCAN": 299, "PBEsol": 174}, "core's_part_of_a_in_HSE06_MHz": -59.2, "axial_b_MHz": {"HSE06": 53.7, "DD-PBE0": 51.9, "r²SCAN": 54.9, "PBEsol": 36.7}, "principal_values_in_HSE06_MHz": [385, 225, 224], "axis_of_b_in_HSE06": "0.59 0.57 0.57"}, {"nucleus": "¹³C", "count": 1, "place_Å": "1.38 0.48 -1.38", "from_the_nearest_atom_with_the_most_spin_Å": 2.64, "neighbours": "3 C at 1.50 Å", "spin_on_each_atom": {"HSE06": 0.438, "DD-PBE0": 0.391, "r²SCAN": 0.392, "PBEsol": 0.293}, "spin_in_its_sphere_in_HSE06": {"s": 0.043, "p": 0.251}, "isotropic_a_MHz": {"HSE06": 258, "DD-PBE0": 229, "r²SCAN": 258, "PBEsol": 164}, "core's_part_of_a_in_HSE06_MHz": -49.4, "axial_b_MHz": {"HSE06": 45.5, "DD-PBE0": 40.6, "r²SCAN": 42.2, "PBEsol": 29.8}, "principal_values_in_HSE06_MHz": [349, 213, 212], "axis_of_b_in_HSE06": "0.57 0.59 -0.57"}, {"nucleus": "¹³C", "count": 2, "place_Å": "-1.42 1.38 -0.51", "from_the_nearest_atom_with_the_most_spin_Å": 3.04, "neighbours": "3 C at 1.49 to 1.51 Å", "spin_on_each_atom": {"HSE06": -0.543, "DD-PBE0": -0.486, "r²SCAN": -0.516, "PBEsol": -0.246}, "spin_in_its_sphere_in_HSE06": {"s": -0.039, "p": -0.315}, "isotropic_a_MHz": {"HSE06": -213, "DD-PBE0": -190, "r²SCAN": -234, "PBEsol": -98.1}, "core's_part_of_a_in_HSE06_MHz": 64.4, "axial_b_MHz": {"HSE06": -56.3, "DD-PBE0": -51.0, "r²SCAN": -55.6, "PBEsol": -26.3}, "principal_values_in_HSE06_MHz": [-326, -157, -156], "axis_of_b_in_HSE06": "0.57 -0.57 0.59"}, {"nucleus": "¹³C", "count": 1, "place_Å": "-1.38 -0.47 1.38", "from_the_nearest_atom_with_the_most_spin_Å": 3.05, "neighbours": "3 C at 1.50 to 1.51 Å", "spin_on_each_atom": {"HSE06": 0.423, "DD-PBE0": 0.378, "r²SCAN": 0.429, "PBEsol": 0.238}, "spin_in_its_sphere_in_HSE06": {"s": 0.029, "p": 0.241}, "isotropic_a_MHz": {"HSE06": 152, "DD-PBE0": 141, "r²SCAN": 193, "PBEsol": 110}, "core's_part_of_a_in_HSE06_MHz": -48.8, "axial_b_MHz": {"HSE06": 42.5, "DD-PBE0": 38.5, "r²SCAN": 44.8, "PBEsol": 24.5}, "principal_values_in_HSE06_MHz": [237, 111, 109], "axis_of_b_in_HSE06": "-0.58 -0.57 0.58"}, {"nucleus": "¹³C", "count": 2, "place_Å": "-3.13 1.33 -2.24", "from_the_nearest_atom_with_the_most_spin_Å": 3.88, "neighbours": "4 C at 1.53 to 1.55 Å", "spin_on_each_atom": {"HSE06": -0.033, "DD-PBE0": -0.031, "r²SCAN": -0.034, "PBEsol": -0.019}, "spin_in_its_sphere_in_HSE06": {"s": -0.005, "p": -0.021}, "isotropic_a_MHz": {"HSE06": -29.3, "DD-PBE0": -26.7, "r²SCAN": -31.3, "PBEsol": -15.5}, "core's_part_of_a_in_HSE06_MHz": 4.14, "axial_b_MHz": {"HSE06": -4.09, "DD-PBE0": -3.81, "r²SCAN": -4.18, "PBEsol": -2.26}, "principal_values_in_HSE06_MHz": [-37.5, -25.4, -25.0], "axis_of_b_in_HSE06": "0.59 -0.52 0.62"}, {"nucleus": "¹³C", "count": 2, "place_Å": "0.45 3.12 3.12", "from_the_nearest_atom_with_the_most_spin_Å": 5.3, "neighbours": "4 C at 1.54 to 1.55 Å", "spin_on_each_atom": {"HSE06": -0.031, "DD-PBE0": -0.028, "r²SCAN": -0.031, "PBEsol": -0.015}, "spin_in_its_sphere_in_HSE06": {"s": -0.004, "p": -0.02}, "isotropic_a_MHz": {"HSE06": -27.8, "DD-PBE0": -25.0, "r²SCAN": -29.2, "PBEsol": -13.7}, "core's_part_of_a_in_HSE06_MHz": 3.78, "axial_b_MHz": {"HSE06": -3.95, "DD-PBE0": -3.61, "r²SCAN": -3.96, "PBEsol": -1.95}, "principal_values_in_HSE06_MHz": [-35.7, -24.0, -23.7], "axis_of_b_in_HSE06": "0.56 0.58 0.60"}, {"nucleus": "¹³C", "count": 4, "place_Å": "-2.23 -1.33 -3.12", "from_the_nearest_atom_with_the_most_spin_Å": 2.46, "neighbours": "4 C at 1.54 to 1.55 Å", "spin_on_each_atom": {"HSE06": 0.028, "DD-PBE0": 0.027, "r²SCAN": 0.029, "PBEsol": 0.021}, "spin_in_its_sphere_in_HSE06": {"s": 0.004, "p": 0.017}, "isotropic_a_MHz": {"HSE06": 27.6, "DD-PBE0": 26.6, "r²SCAN": 29.8, "PBEsol": 19.4}, "core's_part_of_a_in_HSE06_MHz": -3.19, "axial_b_MHz": {"HSE06": 3.54, "DD-PBE0": 3.47, "r²SCAN": 3.67, "PBEsol": 2.63}, "principal_values_in_HSE06_MHz": [34.6, 24.2, 23.8], "axis_of_b_in_HSE06": "0.62 0.50 0.60"}, {"nucleus": "¹³C", "count": 2, "place_Å": "3.12 -3.12 0.44", "from_the_nearest_atom_with_the_most_spin_Å": 2.46, "neighbours": "4 C at 1.54 to 1.55 Å", "spin_on_each_atom": {"HSE06": 0.026, "DD-PBE0": 0.026, "r²SCAN": 0.027, "PBEsol": 0.02}, "spin_in_its_sphere_in_HSE06": {"s": 0.004, "p": 0.016}, "isotropic_a_MHz": {"HSE06": 26.6, "DD-PBE0": 25.8, "r²SCAN": 29.0, "PBEsol": 19.1}, "core's_part_of_a_in_HSE06_MHz": -3.08, "axial_b_MHz": {"HSE06": 3.41, "DD-PBE0": 3.35, "r²SCAN": 3.54, "PBEsol": 2.55}, "principal_values_in_HSE06_MHz": [33.4, 23.4, 23.0], "axis_of_b_in_HSE06": "0.59 -0.57 0.57"}], "agreement_between_methods": {"about": "Each is against HSE06. The overlap is 1 − Σ|s − s′|/Σ(|s| + |s′|) over all atoms, and is 1 where their spins are the same. The counts and the mean are over the shells above that have a principal value of 5 MHz or more in HSE06, and the mean is of the changes' sizes, in the principal value whose axis lies nearest to that of HSE06's largest.", "DD-PBE0": {"overlap_of_the_atoms'_spins": 0.96, "shells_with_the_same_sign_of_a": "8 of 8", "same_strongest_shell": true, "mean_change_in_the_largest_principal_value_percent": 7}, "r²SCAN": {"overlap_of_the_atoms'_spins": 0.97, "shells_with_the_same_sign_of_a": "8 of 8", "same_strongest_shell": true, "mean_change_in_the_largest_principal_value_percent": 7}, "PBEsol": {"overlap_of_the_atoms'_spins": 0.74, "shells_with_the_same_sign_of_a": "8 of 8", "same_strongest_shell": true, "mean_change_in_the_largest_principal_value_percent": 39}}, "host_crystal": {"space_group": "Fd-3m", "primitive_cell_Å": ["0.0000 1.7799 -1.7799", "-1.7799 -1.7799 0.0000", "0.0000 1.7799 1.7799"], "supercell_matrix": [[-3, 0, 3], [-3, 0, -3], [-3, -6, -3]], "nearest_image_Å": 10.7}, "run_times": ["a rough start in PBEsol or PBEsol+U, an HSE06 relaxation, and the couplings in HSE06 and then in the three other methods, in VASP (214 atoms): 2,186 s on 16 vCPUs (AMD EPYC).", "a rough start in PBEsol or PBEsol+U and an HSE06 relaxation of the other state, in VASP (214 atoms): 1,713 s on 16 vCPUs (AMD EPYC)."]}